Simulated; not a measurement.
{"formula": "InTaF6", "space_group": "P1", "property": "dielectric response", "method": {"name": "r²SCAN perturbation theory, at 0 K", "program": "dft"}, "notes": ["The indices and the reflectance, at normal incidence, hold well below the gap and above the vibrations, and the polarisability is by Clausius and Mossotti's relation. A single permittivity is a mean over directions, and the single index and the reflectance follow from the mean electronic permittivity. The principal indices are listed lowest first, and the birefringence is their spread.", "Tensors have x along a and y in the plane of a and b, and a Born tensor is that of the atom at its site's listed position, with a row for each direction of the field. An element's sites are numbered in the structure's order.", "The listed frequencies are harmonic, at Γ and transverse, with each degenerate set given once. Stability away from Γ wasn't calculated.", "The values leave out spin–orbit coupling.", "The remaining notes are on the crystal's structure and ground state.", "The gap of a halide in r²SCAN is typically 25 to 35% too narrow, by our tests.", "With spin–orbit coupling a gap in r²SCAN is usually too narrow, so it needn't be nearer the real one than the gap without."], "caution": "Some of these results are doubtful; see the notes after them.", "structure": {"cell": {"a": 5.101, "b": 5.101, "c": 5.106, "alpha": 95.93, "beta": 95.88, "gamma": 95.68}, "sites": [["In", "1a", 0, 0, 0], ["Ta", "1a", 0.5097, 0.5145, 0.4759], ["F", "1a", 0.1985, 0.3135, 0.5531], ["F", "1a", 0.3128, 0.6034, 0.1644], ["F", "1a", 0.4264, 0.8262, 0.6745], ["F", "1a", 0.597, 0.2031, 0.2762], ["F", "1a", 0.7113, 0.4345, 0.787], ["F", "1a", 0.8211, 0.7119, 0.3859]], "relaxed_in": "r²SCAN", "starting_structure": "a guess, made by putting other elements into another crystal's structure, and relaxing or resizing it with learned potentials"}, "values": {"static_permittivity": null, "electronic_permittivity": 2.69, "ionic_permittivity": null, "refractive_index": 1.64, "principal_refractive_indices": [1.63, 1.631, 1.66], "birefringence": 0.03, "reflectance_below_the_gap": 0.059, "electronic_polarisability_Å3_per_formula_unit": 11.2, "static_permittivity_tensor": null, "electronic_permittivity_tensor": [[2.69, 0.03, 0.03], [0.03, 2.69, 0.04], [0.03, 0.04, 2.7]], "born_charges_e": [{"site": "In", "mean": 1.88, "tensor": [[1.92, -0.07, -0.2], [-0.19, 1.89, -0.11], [-0.1, -0.2, 1.85]]}, {"site": "Ta", "mean": 5.6, "tensor": [[5.56, 0.03, 0.34], [0.33, 5.59, 0.11], [0.08, 0.34, 5.63]]}, {"site": "F1", "mean": -1.22, "tensor": [[-1.53, -0.72, 0.23], [-0.76, -1.19, 0.17], [0.22, 0.13, -0.95]]}, {"site": "F2", "mean": -1.25, "tensor": [[-1.1, 0.39, -0.7], [0.32, -1.09, 0.42], [-0.64, 0.45, -1.56]]}, {"site": "F3", "mean": -1.22, "tensor": [[-1.09, 0.39, 0.27], [0.39, -1.42, -0.63], [0.34, -0.7, -1.17]]}, {"site": "F4", "mean": -1.27, "tensor": [[-1.19, 0.46, 0.35], [0.48, -1.48, -0.69], [0.41, -0.69, -1.13]]}, {"site": "F5", "mean": -1.24, "tensor": [[-1.02, 0.27, -0.68], [0.22, -1.06, 0.34], [-0.67, 0.36, -1.64]]}, {"site": "F6", "mean": -1.27, "tensor": [[-1.54, -0.75, 0.39], [-0.79, -1.24, 0.38], [0.37, 0.32, -1.04]]}], "infrared_active_frequencies_cm-1": [6, 21, 46, 77, 78, 85, 132, 133, 148, 193, 193, 207, 259, 280, 280, 542, 548, 550, 573, 576, 681], "permittivity_that_each_adds": null, "other_optical_frequencies_cm-1": [], "highest_polar_longitudinal_frequency_cm-1": 681}, "ground_state": {"method": "r²SCAN", "program": "dft", "energy_above_hull_meV_per_atom": 0, "magnetic_order": "none"}, "notes_on_the_results": {"notes": ["The static permittivity is too unsure to count as a result. A polar vibration, at 6 cm⁻¹, is too near zero to tell whether the crystal would distort, since for such a vibration a real frequency under 20 cm⁻¹ can't be told from an imaginary one. As calculated, the static permittivity would be principal values of 17.2, 69.7 and 796, with a mean of 294. The polar vibrations' mean frequency, weighted by what each adds and taken over inverse squares, is only roughly 7 cm⁻¹.", "The lowest optical vibration's kinetic energy is 70% In, 17% F and 13% Ta, and the highest one's 100% F.", "The stiffness against its softest strain is too small, or too uncertain, to tell whether the structure is mechanically stable."], "on_the_method": {"known_error": "In our tests against measurements, in r²SCAN, electronic permittivities under 5, in transition metals' compounds, were typically 10% off (4 crystals)."}}, "run_times": {"this_property": ["r²SCAN DFPT Γ-point phonons, permittivity and Born charges with their ground state (8 atoms, 90 k-points, further k-points of its own for the field's response): 32 s on 16 vCPUs (Intel Xeon)."]}}